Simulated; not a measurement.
{"formula": "Ba2ScO4", "space_group": "I4/mmm", "property": "optical response and colour of a metal", "method": {"name": "r²SCAN", "program": "dft", "known_error": "In our tests on 21 metals, its reflectance near 633 nm missed the measured one by 4 percentage points in the median, but by 19 to 28 in copper, TiN and AuAl₂, and in an earlier test by 38 in VN."}, "notes": ["The spectrum is that of independent particles, without local fields or spin–orbit coupling. The free electrons' damping isn't calculated, but taken as 0.1 eV. The transitions between bands are smeared by 0.1 eV, and their lifetimes, which would smooth peaks and dips, are left out.", "A reflectance is a flat surface's at normal incidence, and the colour is that of its mirror reflection in daylight. They and ε are means over polarisations. The film is free-standing and has that mean ε, and the sunlight is AM1.5G. The sphere is far smaller than the wavelength, and a value for a range is a mean over photon energy. The dip is the lowest clear local minimum from 390 to 750 nm, and its place is only rough.", "These are the figures of the magnetic order that is given, and can change much with that order. The plasma energy and colour can be far off if the moments are false.", "The lowest plasmon is taken as the first energy at which ε₁ rises through zero with an ε₂ under 2, or under 5 if that zero is sharp. The strongest peak of energy loss can lie far higher.", "The remaining notes are on the crystal's structure and ground state.", "Without a U, r²SCAN can turn an insulating oxide or halide with moments into a metal.", "r²SCAN can give a metal moments that are too large, or that the real one lacks, and can choose the wrong order."], "values": {"unscreened_plasma_energy_of_free_electrons_eV": 1.43, "least_unscreened_plasma_energy_over_polarisations_eV": 1.22, "polarisation_of_plasmon_and_onset": "along c", "lowest_plasmon_eV": 2.12, "interband_onset_eV": null, "width_of_clear_window_above_plasmon_eV": 3.36, "reflectance_percent": {"450 nm": 6, "550 nm": 4, "633 nm": 24, "650 nm": 24}, "permittivity_at_633_nm": {"ε1": 0.9, "ε2": 0.52}, "dip_in_reflectance": {"wavelength_nm": 540, "reflectance_percent": 4}, "interband_ε2": {"0.5 eV": 6.6, "0.75 eV": 7.6, "1 eV": 4.5, "1.25 eV": 2.8, "1.5 eV": 4.0, "2 eV": 0.4, "3 eV": 0.02, "5 eV": 0.16}, "colour_CIELAB": {"L*": 35, "a*": 35, "b*": 10, "C*": 36}, "sunlight_absorbed_by_an_opaque_piece_percent": 79, "daylight_through_a_10_nm_film_percent": 97, "width_of_hyperbolic_range_eV": 0.43, "absorption_of_a_small_sphere_in_water_um2_per_um3": {"400 to 700 nm": 4.9, "700 to 1350 nm": 16}, "mean_interband_ε2_from_800_to_2500_nm": 5.1}, "structure": {"cell": {"a": 4.175, "c": 13.335}, "sites": [["Ba", "4e", 0, 0, 0.3579], ["Sc", "2a", 0, 0, 0], ["O", "4c", 0, 0.5, 0], ["O", "4e", 0, 0, 0.1591]], "relaxed_in": "r²SCAN", "starting_structure": "a calculated one from the Open Quantum Materials Database"}, "ground_state": {"method": "r²SCAN", "program": "dft", "energy_above_hull_meV_per_atom": 57, "magnetic_order": "ferromagnetic"}, "notes_on_the_results": {"notes": ["The free electrons' plasma energy is 1.43 eV (1.2 across c and 1.8 along c). The plasmon is given for light polarised along c, where the crystal conducts best. That polarisation's ε₁ first rises through zero at 0.83 eV, but with an ε₂ of 8.3 that is too damped to count as a plasmon. The lowest zero that is sharp, or has little loss, is the plasmon at 2.12 eV. By axis, the lowest plasmons are: 1.21 eV across c and 2.12 eV (a zero at 0.83 eV is too damped) along c.", "For light polarised along c, the ε₂ of the transitions between bands is already over 1 at 0.3 eV, the lowest energy that is looked at, so no onset is given. But it falls under 1 higher up. Counting only energies below 5 eV, it stays there longest from 1.86 eV, and that stretch ends at 5.48 eV. It stays under 1 from the plasmon up to 5.48 eV, which is a clear window of 3.36 eV.", "At 633 nm, by axis, ε is 1.9 + 0.48i across c and −1.2 + 0.58i along c. Depending on the polarisation, it reflects 3% across c and 64% along c, a contrast of 61 points.", "Between 0.5 and 5 eV, a small sphere of it in water absorbs with its most prominent peak at 1.79 eV, where its cross-section for each volume is 43 μm² per μm³ and ε is −3.1 + 1.5i for the polarisation that absorbs most. The sphere's plasmon needs ε₁ near −3.5 and a small ε₂.", "From 1.64 eV to 2.07 eV the crystal is hyperbolic: ε₁ is negative for one polarisation and positive for another, and in both larger in size than ε₂. The loss matters least at 1.80 eV, where ε is 1.8 + 0.64i across c and −2.9 + 1.4i along c. Its lower end is set by the negative ε₁, and just beyond it ε is −5.2 + 5.2i along c. Its upper end is set by the negative ε₁, and just beyond it ε is −0.25 + 0.29i along c."]}, "run_times": {"this_property": ["r²SCAN single point with independent-particle optics (7 atoms, 784 k-points, 51 empty bands, spin-polarised): 22 min on 4 vCPUs (AMD EPYC)."]}}